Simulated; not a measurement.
{"formula": "TlLa3S6", "space_group": "Cmc2_1", "property": "orbital make-up of the electronic states", "method": {"name": "r²SCAN+rVV10, with Löwdin's projections of the states", "program": "our DFT code", "known_error": "In our tests on 61 crystals, our DFT code and VASP agreed within 0.05 eV on a centre and 1 point on a share nine times in ten, but another choice of orbitals often changes a share by 10 to 60% of itself, and typically moves a centre by 0.1 eV, or by 0.3 for an early metal's d and 0.7 for a metal's p."}, "notes": ["Our DFT code projects the states on free atoms' orbitals, made orthogonal by Löwdin's method, and our own script averages over energy, so counts and shares are approximate.", "A shell's centre is the mean energy of the middle 80% of its filled states, over all its element's atoms, and its marks are the means around their 10% and 90% points. Its count includes its share of the bonds, so a formally empty shell has one too.", "Energies are from the valence-band top, and states are counted down to −12 eV, or −17 for Tl 6s, Tl 6p, La 5d and S 3p. A shell may have gaps between its marks, so its centre is a mean and needn't be a level. Weight in a distant band can pull a mark far out, and the centre too.", "The shares of the highest filled and the lowest empty state are means over any states that are degenerate with them. Those within 0.3 eV can differ, since a flatter band nearby can outweigh that state.", "The rest of the states lies in shells that aren't named, such as most elements' outer s, or in no orbital, as between the atoms. Most metals' empty p shells aren't projected on, so their neighbours' counts and shares take in part of that weight.", "The d shell of La is wide enough to take in part of the neighbours' states, so its weight in the filled states can be too high.", "The f shell of La is empty in the free atom, so its count is mixed in from other states, and its weight in the filled states depends much on the projection.", "r²SCAN puts the empty f levels of La too low, so their share of the lowest empty states can be too high.", "These states are calculated without spin–orbit coupling, which would split Tl 6p.", "The remaining notes are on the crystal's structure and ground state.", "The gap in r²SCAN+rVV10 is typically 20 to 30% too narrow, by our tests."], "values": {"filled_shells": {"Tl 6s": {"electrons_per_atom": 1.2, "centre_eV": -6.32, "lower_mark_eV": -12.0, "upper_mark_eV": -4.7}, "Tl 6p": {"electrons_per_atom": 1.5, "centre_eV": null, "lower_mark_eV": null, "upper_mark_eV": -1.2}, "La 5d": {"electrons_per_atom": 1.7, "centre_eV": null, "lower_mark_eV": null, "upper_mark_eV": -0.8}, "La 4f": {"electrons_per_atom": 0.2, "centre_eV": -1.01, "lower_mark_eV": -3.8, "upper_mark_eV": -0.2}, "S 3p": {"electrons_per_atom": 4.7, "centre_eV": -1.53, "lower_mark_eV": -3.3, "upper_mark_eV": -0.4}}, "shares_within_0.3_eV_of_the_valence_band_top_percent": {"S 3p": 88, "La 5d": 5, "La 4f": 4, "the rest": 3}, "shares_within_0.3_eV_of_the_conduction_band_bottom_percent": {"S 3p": 35, "Tl 6s": 31, "La 5d": 20, "La 4f": 6, "Tl 6p": 1, "the rest": 8}, "shares_of_the_highest_filled_state_percent": {"S 3p": 90, "La 4f": 6, "La 5d": 2, "the rest": 2}, "shares_of_the_lowest_empty_state_percent": {"Tl 6s": 32, "S 3p": 31, "La 5d": 25, "La 4f": 4, "Tl 6p": 1, "the rest": 7}}, "structure": {"cell": {"a": 11.193, "b": 13.984, "c": 6.878}, "sites": [["Tl", "4a", 0, 0.1969, 0], ["La", "4a", 0, 0.4005, 0.3913], ["La", "8b", 0.1873, 0.0999, 0.4695], ["S", "4a", 0, 0.0312, 0.1679], ["S", "4a", 0, 0.2206, 0.6419], ["S", "8b", 0.1611, 0.4743, 0.6796], ["S", "8b", 0.1713, 0.2675, 0.1994]], "relaxed_in": "r²SCAN+rVV10", "starting_structure": "a calculated one from the Alexandria database"}, "ground_state": {"method": "r²SCAN+rVV10", "program": "our DFT code", "energy_above_hull_meV_per_atom": 61, "magnetic_order": "none"}, "notes_on_the_results": {"notes": ["Part of Tl 6p lies far down, among the s bands, which pull its lower mark down to −12.7 eV, and can pull its centre too, which comes out at −5.01 eV, so neither is given as a value.", "Part of La 5d lies far down, among the s bands, which pull its lower mark down to −11.1 eV, and can pull its centre too, which comes out at −2.93 eV, so neither is given as a value."]}, "run_times": {"this_property": ["Our DFT code, r²SCAN+rVV10 single point with density of states (20 atoms, 36 k-points, 392-point k-mesh for the density of states): 2.5 min on 16 vCPUs (Intel Xeon)."]}}